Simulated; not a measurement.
{"formula": "Co4Ir5", "space_group": "Immm", "property": "magnetic ground state among collinear orders", "method": {"name": "r²SCAN", "program": "dft", "known_error": "On metals of V to Ni other than oxides and halides in our tests, it told rightly whether a magnet has a net moment or is an antiferromagnet in 82 of 96, made strong magnets' net moments 14% too large on average, and gave moments to 13 of 22 that have no magnetic order. Its competing phases and elements may have used one too. Put on one zero, their energies agreed within 0.13 meV per atom in nine of ten, but about one magnetic run in fifty ended in another state."}, "notes": ["The moments are spins alone, and a site's is that within a sphere whose radius is about 0.4 of its atom's shortest bond.", "A label such as Ir3 counts that element's sites, in the structure's order.", "The values with spin–orbit coupling rest on a further run, with no atom moved and the spins started along c. All the others leave it out.", "r²SCAN puts the magnetic metals Cr, Fe and Co too low in energy beside many of their compounds, so one that has been made can seem unstable, most of all where that element is among its competing phases.", "r²SCAN can give a metal moments that are too large, or that the real one lacks, and can choose the wrong order."], "caution": "Some of these results are doubtful; see the notes after them.", "values": {"magnetic_order": "antiferromagnetic", "kind_of_order_is_decided_in_this_method": true, "net_moment_μB_per_formula_unit": 0.0, "site_moments_μB": {"Co": [1.91, -1.91], "Ir3": [0.39, -0.39]}, "with_spin_orbit": {"sizes_of_spin_moments_μB": {"Co": 1.91, "Ir": {"from": 0.0, "to": 0.37}}}, "without_it_on_the_same_k_points": {"sizes_of_spin_moments_μB": {"Co": 1.92, "Ir": {"from": 0.0, "to": 0.39}}}, "list_of_orders": [{"order": "the ground state's order (spins opposed in none of the Co–Co pairs at 2.58 Å, none at 2.67 Å and all at 3.69 Å)", "energy_meV_per_magnetic_atom": -23}, {"order": "spins opposed in none of the Co–Co pairs at 2.58 Å, 1/3 at 2.67 Å and none at 3.69 Å", "energy_meV_per_magnetic_atom": -16.6}, {"order": "parallel spins", "energy_meV_per_magnetic_atom": 0}, {"order": "spins opposed in all of the Co–Co pairs at 2.58 Å, 1/3 at 2.67 Å and none at 3.69 Å", "energy_meV_per_magnetic_atom": 25}]}, "structure": {"cell": {"a": 2.665, "b": 7.925, "c": 10.971}, "sites": [["Co", "8l", 0, 0.3357, 0.334], ["Ir", "2a", 0, 0, 0], ["Ir", "4g", 0, 0.3286, 0], ["Ir", "4i", 0, 0, 0.3275]], "relaxed_in": "r²SCAN", "starting_structure": "a calculated one from the Alexandria database"}, "ground_state": {"method": "r²SCAN", "program": "dft", "energy_above_hull_meV_per_atom": 71}, "notes_on_the_results": {"notes": ["By their coarse meshes of k-points, the list's energies can be several meV off.", "Spins are parallel out to 2.66 Å, and opposed in all of the Co–Co pairs at 3.64 Å and in none at 3.73 Å. The spins form (001) layers 1.8 to 3.6 Å apart, two up and two down.", "This is the lowest state found from 19 collinear starts. The list's distances and energies, per Co, are from rougher runs with fewer k-points, on the structure relaxed from parallel spins. With the two compared states relaxed and with the full k-points, this state lies 27 meV per Co below parallel spins. The list leaves out further states, from +44 up."]}}